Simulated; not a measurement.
{"formula": "Y4Zn3Sn", "space_group": "R-3m", "property": "Bader charges", "method": {"name": "r²SCAN, with Bader's analysis of the density", "program": "our DFT code", "known_error": "In our tests on over 100 crystals, our DFT code's and VASP's mean charges of an element differed by 0.01 e in the median, and by about 0.3 e at most, in perchlorates, where our DFT code's match a calculation with all the electrons."}, "notes": ["Sites are numbered by element in the order of the structure's list, and are given only where an element's atoms differ by 0.05 e or more.", "A Bader charge is not an oxidation state: in a salt it's usually smaller, and in an alloy it also counts how the atoms share the space.", "Our own script averages the atoms' charges, and gives any maximum of the density on a bond between two like atoms of a non-metal or metalloid to those atoms.", "Electrons between the atoms, as in an electride, count as an atom's unless the density has a maximum there.", "The values leave out spin–orbit coupling."], "structure": {"cell": {"a": 5.095, "c": 25.252}, "sites": [["Y", "6c", 0, 0, 0.121], ["Y", "6c", 0, 0, 0.3716], ["Zn", "3a", 0, 0, 0], ["Zn", "6c", 0, 0, 0.2549], ["Sn", "3b", 0, 0, 0.5]], "relaxed_in": "r²SCAN", "starting_structure": "a calculated one from the Alexandria database"}, "values": {"mean_charges_e": {"Y": 1.46, "Zn": -1.32, "Sn": -1.88}, "charges_of_unlike_sites_e": {"Zn1": -1.42, "Zn2": -1.27}, "mean_basin_volumes_Å3": {"Y": 17.8, "Zn": 26.9, "Sn": 37.4}}, "ground_state": {"method": "r²SCAN", "program": "our DFT code", "energy_above_hull_meV_per_atom": 71, "magnetic_order": "none"}, "run_times": {"this_property": ["Our DFT code, r²SCAN single point with Bader charges (8 atoms, 500 k-points): 13 s on 4 vCPUs (AMD EPYC)."]}}